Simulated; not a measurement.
{"formula": "CuAlS2", "space_group": "P-4m2", "property": "point defect", "of": {"defect": "Mg on Al's site"}, "method": {"name": "r²SCAN supercell at one k-point, searched from several starting structures in PBEsol, corrected for its size, and set against HSE06's band edges", "program": "VASP 6.6.1, with our DFT code for the band edges and the permittivity, and pydefect 0.10.1 for the correction", "known_error": "Twenty-four acceptors' levels were 0.26 eV from measured ones on average, and mostly too deep; formation energies were 0.5 eV off for Schottky and Frenkel pairs, nearly all in halides, and a like calculation of neutral oxygen vacancies was 0.8 eV off."}, "notes": ["Charges from +1 to −1 were calculated, in a supercell of 48 atoms whose images lie 9.9 Å apart. There, at one mean-value k-point, away from Γ, VASP relaxed eight defect structures with PBEsol, and then, with r²SCAN, the best at each charge that the defect held. A relaxation stops, often at its first step in the second functional, once it is predicted to gain under 4 meV more in the first or 8 meV in the second, and that gain is counted. One that runs out of steps may have up to 50 meV left. The size correction (after Kumagai and Oba) uses a static permittivity of 7.7 to 8.2 by axis.", "The remaining notes are on the crystal's structure and ground state.", "r²SCAN puts Cu's and Ag's filled d levels too high, so such a compound's gap is typically 0.6 to 1.1 eV too narrow, and can close."], "caution": "Some of these results are doubtful; see the notes after them.", "structure": {"cell": {"a": 3.709, "c": 5.326}, "sites": [["Cu", "1a", 0, 0, 0], ["Al", "1c", 0.5, 0.5, 0.5], ["S", "2g", 0, 0.5, 0.2529]], "relaxed_in": "r²SCAN", "starting_structure": "a calculated one from the Open Quantum Materials Database"}, "values": {"host_band_gap_eV": 2.76, "stable_charges": [0, -1], "further_charges_may_be_stable": true, "transition_levels": [{"charges": "0/-1", "above_valence_band_eV": null, "below_conduction_band_eV": null}], "formation_energy_with_fermi_level_at_valence_band_top_eV": {"0": null, "-1": 1.12}, "formation_energy_with_fermi_level_in_mid_gap_eV": -0.26, "growth_for_these_energies": {"favours_the_defect": "most", "chemical_potentials_from_elements_at_0_K_eV": {"Mg": -2.75, "Al": -2.58}, "in_equilibrium_with": ["solid Cu₂AlS₃ from Alexandria", "solid MgS from the Materials Project"]}, "unpaired_electrons": {"0": 1, "-1": 0}}, "ground_state": {"method": "r²SCAN", "program": "our DFT code", "energy_above_hull_meV_per_atom": 13, "magnetic_order": "none"}, "notes_on_the_results": {"notes": ["Aligned by the mean electrostatic potential, HSE06's valence-band top lies 0.79 eV below r²SCAN's, and its conduction-band bottom level with r²SCAN's, whose gap is 1.97 eV with the supercell's settings. Unless it is said below, a deep level stays put while those edges move, so its depth changes by that edge's shift.", "It isn't clear whether one of its orbitals shifts with a band edge from r²SCAN to HSE06, which leaves its acceptor level (between 0.04 and 0.83 eV above the valence-band top) unsettled.", "At a charge of −1, it has 4 S at 2.40 Å, where Al had 4 S at 2.27 Å. At a charge of 0, with one unpaired electron, it has 4 S at 2.41 Å, where Al had 4 S at 2.27 Å.", "At a charge of 0 the defect can capture an electron from the conduction-band bottom, which frees 1.92 eV. Its luminescence isn't settled, since its level (0/−1) turns on whether one of its orbitals moves with a band edge, which is in doubt, so these numbers are only for information. The atoms then move, by 0.3 amu^½ Å in mass-weighted distance, and give 0.07 eV to phonons, so the emission peaks at 1.85 eV. Of that relaxation, 0.06 eV is the correction for the cell's size, mostly for the ions' polarisation beyond it. The motion and its forces are only those within the cell. They relax too little within the cell for the phonons' energy to be told from noise, but by a classical estimate the band is 0.15 eV wide at half its height at 300 K. The two states' parabolas cross 11.4 eV up, which is the classical barrier to capture without light. Any error in HSE06's gap passes into these energies.", "These numbers aren't settled, and are only for information. With the Fermi level at the valence-band top, the formation energy came out at 0.29 eV at a charge of 0. Counted from the valence-band top, the runs put the level (0/−1) at 0.83 eV.", "With the Fermi level at the valence-band top, the formation energy is 1.51 eV at a charge of +1. By these runs that charge is never stable, and in a larger cell the defect may not keep it.", "With the Fermi level less than 1.64 eV below the conduction-band bottom its energy is below zero, so it would form until it had pushed the Fermi level back.", "Only the nearest neighbours are listed, so longer bonds may be left out. HSE06 often makes so wide a gap too narrow, by a few tenths of an eV or, in the widest, by over 2 eV, so levels may lie further from one edge or both than is given, and one just inside the true gap may be missed. The edges' error also passes into the formation energies of charged states, and of those with a shallow or localised carrier.", "The remaining notes are on the crystal's structure and ground state.", "The crystal lies 13 meV per atom above another structure of this formula, a measured one (COD 9009930) in space group I-42d."]}, "run_times": {"this_property": ["Our DFT code, r²SCAN single point (4 atoms, 108 k-points): 5 s on 4 vCPUs (AMD EPYC).", "Our DFT code, HSE06 single point with band energies (4 atoms, 108 k-points, bands at 1 k-point): 11 s on 16 vCPUs (AMD EPYC).", "Our DFT code, r²SCAN single point with band energies (4 atoms, 256 k-points, bands at 4 k-points): 6 s on 4 vCPUs (AMD EPYC).", "Our DFT code, r²SCAN DFPT Γ-point phonons, permittivity and Born charges with their ground state (4 atoms, 192 k-points, further k-points of its own for the field's response): 41 s on 4 vCPUs (AMD EPYC).", "pydefect, finite-size charge corrections, 14 runs: 2 s each on 4 vCPUs, summing to 28 s.", "Its runs, timed or not, include those on the perfect crystal, and any on an element, but not those behind its hull of competing phases."]}}